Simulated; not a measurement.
{"formula": "AlF3", "space_group": "Cmmm", "property": "spin–orbit splittings at the band edges", "method": {"name": "r²SCAN with spin–orbit coupling", "program": "dft", "known_error": "In our tests on 11 semiconductors with no atom heavier than tellurium, r²SCAN's split-off energies were typically 5% under the measured ones (in Carrier and Wei, arXiv:cond-mat/0403409), while its gaps are usually too narrow, and its spin splittings have had only one test against measurement (Sakano et al., arXiv:1205.3005)."}, "notes": ["The bands, and so the gap, were made self-consistent with spin–orbit coupling, with no atom moved.", "The crystal has an inversion, which with time reversal keeps every level twofold, so no band's spins are split.", "Coordinates of k are in the reciprocal axes of the conventional cell.", "The remaining notes are on the crystal's structure and ground state.", "The gap of a halide in r²SCAN is typically 25 to 35% too narrow, by our tests."], "structure": {"cell": {"a": 5.273, "b": 10.473, "c": 3.597}, "sites": [["Al", "4i", 0, 0.1346, 0], ["F", "4e", 0.25, 0.25, 0], ["F", "4g", 0.2197, 0, 0], ["F", "4j", 0, 0.1383, 0.5]], "relaxed_in": "r²SCAN", "starting_structure": "a calculated one from the Materials Project"}, "values": {"r²SCAN_gap_without_the_coupling_eV": 8.65, "r²SCAN_gap_with_the_coupling_eV": 8.65, "valence_top_at": "zone-boundary point k = (0, 1, 0.5)", "conduction_bottom_at": "Γ", "valence_spin_splitting_meV": 0, "valence_spin_splitting_coefficient_α_eV_Å": 0, "conduction_spin_splitting_meV": 0, "conduction_spin_splitting_coefficient_α_eV_Å": 0}, "measured": ["Measured on AlF3 (R-3c): band gap 11.0 eV (approximate value)."], "ground_state": {"method": "r²SCAN", "program": "dft", "energy_above_hull_meV_per_atom": 50, "magnetic_order": "none"}, "notes_on_the_results": {"notes": ["Without the coupling, neither edge is a threefold level that lies clear of the other bands, so no split-off energy is given.", "The remaining notes are on the crystal's structure and ground state.", "The crystal's relaxation began in space group P-1 with 8 atoms in the primitive cell, and ended within 0.03 Å of the higher symmetry of space group Cmmm.", "The crystal lies 50 meV per atom above another structure of this formula, a measured one (COD 1000467) in space group R-3c."]}, "run_times": {"this_property": ["r²SCAN+SOC single point with band energies (8 atoms, 96 k-points, with a search for the band edges over many further k-points): 6 s on 16 vCPUs (AMD EPYC)."]}}